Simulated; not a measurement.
{"formula": "FeO", "space_group": "C2/m", "property": "the gap in a hybrid made for molecules, with unscreened exchange at long range", "method": {"name": "a long-range corrected hybrid, starting from the crystal as relaxed in r²SCAN+U (U = 2.5 eV on Fe)", "program": "dft", "settings": {"hybrid": "LC-wPBE"}, "run_in": "LC-ωPBE", "as_run": ["The DFT code calculated the crystal as relaxed in r²SCAN+U, with no atom moved and in its magnetic order, in LC-ωPBE, which has no exact exchange at short range and 100% at long range, on PBE."], "in_general": "CAM-B3LYP (Yanai et al., 2004) and LC-ωPBE (Vydrov and Scuseria, 2006) lack a crystal's screening. Spin–orbit coupling and zero-point motion are left out. Allowing for those, in our tests CAM-B3LYP's gaps were 1 to 3 eV too wide in semiconductors and main-group oxides, and LC-ωPBE's 4 to 5, reaching 5 and 7 with partly filled d shells. CAM-B3LYP was within about 1 eV in alkali halides and alkaline-earth fluorides. The DFT code gives the levels and the moments. Our own scripts find the band edges, taking levels between the k-mesh's points from a like hybrid of shorter range.", "caveats": ["Real wüstite lacks some of its Fe. This is ideal FeO, starting from the slightly rhombohedral cell that was measured at 10 K."]}, "notes": ["The DFT code calculated the crystal as relaxed in r²SCAN+U, with no atom moved and in its magnetic order, in LC-ωPBE, which has no exact exchange at short range and 100% at long range, on PBE."], "structure": {"cell": {"a": 5.113, "b": 3.202, "c": 3.185, "beta": 127.23}, "sites": [["Fe", "2a", 0, 0, 0], ["O", "2d", 0, 0.5, 0.5]], "relaxed_in": "r²SCAN+U (U = 2.5 eV on Fe)", "starting_structure": "a measured one from the Crystallography Open Database"}, "values": {"band_gap_by_LC-ωPBE_in_eV": 8.13}, "notes_on_the_results": {"notes": ["Band gap (LC-ωPBE): 8.13 eV, indirect. The least direct gap is 8.56 eV. That is in the zone of the magnetic cell, which is twice as large as the crystal's primitive cell and folds its bands. r²SCAN+U's own gap is 1.77 eV, and its least direct gap is 2.14 eV.", "Moments in LC-ωPBE: Fe 3.38 (3.37 before) μB, with a net moment of 0.00 μB per formula unit."]}, "run_times": {"this_calculation": ["LC-ωPBE single point (4 atoms, 196 k-points, spin-polarised): 1.7 min on 16 vCPUs (Intel Xeon).", "The DFT code, double-range-separated hybrid single point with band energies (4 atoms, 196 k-points, bands at 3 k-points, spin-polarised): 3.3 min on 16 vCPUs (Intel Xeon).", "Together these used 80 vCPU-minutes."]}}